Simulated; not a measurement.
{"formula": "PdAu6Zn5", "space_group": "Cmmm", "property": "Bader charges", "method": {"name": "r²SCAN, with Bader's analysis of the density", "program": "our DFT code", "known_error": "In our tests on over 100 crystals, our DFT code's and VASP's mean charges of an element differed by 0.01 e in the median, and by about 0.3 e at most, in perchlorates, where our DFT code's match a calculation with all the electrons."}, "notes": ["A Bader charge is not an oxidation state: in a salt it's usually smaller, and in an alloy it also counts how the atoms share the space.", "Our own script averages the atoms' charges, and gives any maximum of the density on a bond between two like atoms of a non-metal or metalloid to those atoms.", "Electrons between the atoms, as in an electride, count as an atom's unless the density has a maximum there.", "The values leave out spin–orbit coupling."], "structure": {"cell": {"a": 4.179, "b": 12.86, "c": 7.055}, "sites": [["Pd", "2a", 0, 0, 0], ["Au", "4l", 0, 0.5, 0.2819], ["Au", "8n", 0, 0.1718, 0.2418], ["Zn", "2d", 0, 0, 0.5], ["Zn", "4i", 0, 0.356, 0], ["Zn", "4j", 0, 0.325, 0.5]], "relaxed_in": "r²SCAN", "starting_structure": "a calculated one from the Alexandria database"}, "values": {"mean_charges_e": {"Pd": -0.13, "Au": -0.5, "Zn": 0.63}, "mean_basin_volumes_Å3": {"Pd": 15.8, "Au": 19.5, "Zn": 11.3}}, "ground_state": {"method": "r²SCAN", "program": "our DFT code", "energy_above_hull_meV_per_atom": 24, "magnetic_order": "none"}, "notes_on_the_results": {"notes": ["The remaining notes are on the crystal's structure and ground state.", "The crystal's relaxation began in space group P2/m with 12 atoms in the primitive cell, and ended within 0.03 Å of the higher symmetry of space group Cmmm."]}, "run_times": {"this_property": ["Our DFT code, r²SCAN single point with Bader charges (12 atoms, 480 k-points): 15 s on 16 vCPUs (AMD EPYC)."]}}